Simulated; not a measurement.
{"formula": "Ba2AuAl6Si4", "space_group": "R-3m", "property": "plasma frequency and Fermi velocity", "method": {"name": "r²SCAN", "program": "The DFT code and BoltzTraP2 26.3.1", "known_error": "In our tests on 28 metals, its plasma frequencies missed the measured ones by 13% in the median and were mostly too high, most of all in the magnets Fe and FeSn, at 1.7 and 2.6 times the measured."}, "notes": ["BoltzTraP2 interpolated the bands from 564 irreducible k-points. The sums over the Fermi surface are at 300 K, without spin–orbit coupling. The plasma frequency is Drude's, unscreened. All electrons are taken to have one mean free path λ, which isn't calculated. Correlations that make electrons heavier are left out."], "structure": {"cell": {"a": 4.226, "c": 57.499}, "sites": [["Ba", "6c", 0, 0, 0.4321], ["Au", "3a", 0, 0, 0], ["Al", "6c", 0, 0, 0.0458], ["Al", "6c", 0, 0, 0.183], ["Al", "6c", 0, 0, 0.318], ["Si", "6c", 0, 0, 0.1379], ["Si", "6c", 0, 0, 0.2739]], "relaxed_in": "r²SCAN", "starting_structure": "a calculated one, made by putting other elements into a structure from the Materials Project or the Crystallography Open Database and relaxing it with the learned potential PET-OMat"}, "values": {"plasma_frequency_eV": 2.2, "rms_fermi_velocity_1e5_m_per_s": 5.05, "resistivity_times_mean_free_path_1e-16_ohm_m2": 55.7, "lowest_plasma_frequency_eV": 1.53, "highest_plasma_frequency_eV": 2.46, "resistivity_times_mean_free_path_along_best_axis_1e-16_ohm_m2": 45.0, "resistivity_times_mean_free_path_along_worst_axis_1e-16_ohm_m2": 106}, "ground_state": {"method": "r²SCAN", "program": "dft", "energy_above_hull_meV_per_atom": 17, "magnetic_order": "none"}, "notes_on_the_results": {"notes": ["The plasma frequency is 2.46 eV in the ab plane and 1.53 along c, with a root mean square of 2.20. On their own k-mesh, these sums have 0.16 states per eV and atom at the Fermi level.", "The resistivity times λ is 45.0 × 10⁻¹⁶ Ω m² in the ab plane and 106 along c, with a harmonic mean of 55.7."]}, "run_times": {"this_property": ["r²SCAN single point with band energies, 5 runs (13 atoms, 196 k-points): from 7 s (bands at 32 k-points) to 27 s (bands at 320 k-points) on 16 vCPUs (AMD EPYC), summing to 79 s.", "BoltzTraP2, band interpolation and Boltzmann transport, 3 runs (13 atoms, 7 bands): from 3 s (32 irreducible k-points) to 4 s (564 irreducible k-points) on 4 vCPUs (AMD EPYC), summing to 10 s.", "Together these used 22 vCPU-minutes."]}}